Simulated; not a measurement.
{"formula": "Ra2In2O5", "space_group": "Ima2", "property": "point defect", "of": {"defect": "N on O's site", "site": ["O", "4b", 0.25, 0.6521, 0.3433]}, "method": {"name": "r²SCAN supercell at one k-point, searched from several starting structures in PBEsol, corrected for its size, and set against HSE06's band edges", "program": "VASP 6.6.1, with our DFT code for the band edges and the permittivity, our DFT code for the search for higher spins, and pydefect 0.10.1 for the correction", "known_error": "Twenty-four acceptors' levels were 0.26 eV from measured ones on average, and mostly too deep; formation energies were 0.5 eV off for Schottky and Frenkel pairs, nearly all in halides, and a like calculation of neutral oxygen vacancies was 0.8 eV off."}, "notes": ["N₂ and O₂ are taken as no richer than at 1000 K and 1 bar, and all else is at 0 K.", "The remaining notes are on the crystal's structure and ground state.", "Nearly all the compounds of Ra from which the hull is built are copies of like elements' compounds, so a missing competing phase is likelier than usual.", "The gap of an oxide of Zn, Cd, In or tetravalent Sn in r²SCAN is often half the real one."], "values": {"host_band_gap_eV": 1.89, "stable_charges": null, "transition_levels": [{"charges": "+1/0", "above_valence_band_eV": null, "below_conduction_band_eV": null}, {"charges": "0/-1", "above_valence_band_eV": 1.68, "below_conduction_band_eV": 0.21}], "formation_energy_with_fermi_level_at_valence_band_top_eV": {"+1": null, "0": 2.63, "-1": 4.3}, "formation_energy_with_fermi_level_in_mid_gap_eV": 2.63, "growth_for_these_energies": {"favours_the_defect": "most", "chemical_potentials_from_elements_at_0_K_eV": {"N": -1.03, "O": -3.13}, "in_equilibrium_with": ["the phases into which the crystal would decompose, in its place", "N₂ gas at 1000 K and 1 bar", "solid Ra₃In₄O₉ (structure by analogy)", "solid Ra₃In₂O₆ (structure by analogy)", "solid RaIn₄ (structure by analogy)"]}, "unpaired_electrons": {"+1": null, "0": 1, "-1": 0}, "capture_of_a_carrier": {"charge_before": -1, "captures": "hole", "zero_phonon_line_eV": 1.67, "relaxation_energy_eV": 0.67, "mean_phonon_energy_meV": 46, "huang_rhys_factor": 14.6, "classical_barrier_to_nonradiative_capture_eV": 0.38, "emission_peak_if_radiative_eV": 1.01, "emission_width_at_300_K_eV": 0.49}}, "structure": {"cell": {"a": 16.945, "b": 6.203, "c": 6.092}, "sites": [["Ra", "8c", 0.1112, 0.0101, 0], ["In", "4a", 0, 0, 0.4961], ["In", "4b", 0.25, 0.5599, 0.0163], ["O", "4b", 0.25, 0.6521, 0.3433], ["O", "8c", 0.0064, 0.7459, 0.2497], ["O", "8c", 0.1366, 0.0491, 0.4784]], "relaxed_in": "r²SCAN", "starting_structure": "a guess, made by putting other elements into another crystal's structure, with its cell estimated from like compounds, by learned potentials and a fit to DFT's volumes"}, "ground_state": {"method": "r²SCAN", "program": "our DFT code", "energy_above_hull_meV_per_atom": 10, "magnetic_order": "none"}, "notes_on_the_results": {"notes": ["Charges from +1 to −1 were calculated, in a supercell of 72 atoms whose images lie 9.5 Å apart. There, at one mean-value k-point, away from Γ, VASP relaxed ten defect structures with PBEsol, and then, with r²SCAN, the best at each charge that the defect held. A relaxation stops, often at its first step in the second functional, once it is predicted to gain under 4 meV more in the first or 8 meV in the second, and that gain is counted. One that runs out of steps may have up to 50 meV left. The size correction (after Kumagai and Oba) uses a static permittivity of 13.5 to 16.4 by axis. Of three sites it is on the one that is lowest at a charge of −1, by 0.08 and 0.44 eV in PBEsol. Its other charges were started only there, and on another site its levels may differ.", "Aligned by the mean electrostatic potential, HSE06's valence-band top lies 0.56 eV below r²SCAN's, and its conduction-band bottom 0.17 eV above r²SCAN's, whose gap is 1.15 eV with the supercell's settings. These values leave out spin–orbit coupling, which hardly changes the ground state's gap. Unless it is said below, a deep level stays put while those edges move, so its depth changes by that edge's shift.", "At a charge of −1, it has 2 In at 2.05 Å and 2 Ra at 2.67 Å, where O had 2 In at 2.07 Å and 2 Ra at 2.73 Å. At a charge of 0, with one unpaired electron and 76% of the atoms' spin on one N, it has 2 In at 2.14 Å and 2 Ra at 2.71 Å, where O had 2 In at 2.07 Å and 2 Ra at 2.73 Å. At a charge of +1, with two unpaired electrons and 63% of the atoms' spin on one N, it has 2 In at 2.19 Å and 2 Ra at 2.82 Å, where O had 2 In at 2.07 Å and 2 Ra at 2.73 Å.", "These energies put the crystal 10 meV per atom above its competing phases of other formulas, which is within the functional's error, so it is taken as level with them, which narrows the chemical potentials' range or fixes them.", "Where a closed shell's last filled and first empty orbitals lay close in energy and were at least partly localised, our DFT code relaxed it in r²SCAN both without spin and as a triplet. For the charge of +1, where they lay 0.07 eV apart, the triplet was then relaxed in VASP too, and there it lies 0.54 eV lower than the closed shell, and so takes its place. No state with opposed spins and no net moment was sought.", "At a charge of −1 the defect can capture a hole from the valence-band top, which frees 1.67 eV. The atoms then move, by 2.5 amu^½ Å in mass-weighted distance, and give 0.67 eV to phonons, so the emission peaks at 1.01 eV. Of that relaxation, 0.29 eV is the correction for the cell's size, mostly for the ions' polarisation beyond it. The motion and its forces are only those within the cell. By the forces that set off that motion, the phonons' mean energy is 46 meV, and so the Huang–Rhys factor is 15. That makes the band 0.41 eV wide at half its height in the cold, and 0.49 eV at 300 K. The two states' parabolas cross 0.38 eV up, which is the classical barrier to capture without light. Any error in HSE06's gap passes into these energies. Stiff modes rule the phonons' mean energy, so the Huang–Rhys factor is a lower bound. In our tests in GaN, this method's emission peaks were 0.15 to 0.9 eV too low.", "This method gives each carrier all of its band edge's move from r²SCAN to HSE06, or none of it, though a carrier may really take a part. Carriers that several atoms near the defect share are given none, which may leave the calculated state too low at a charge of +1. So the energy at a charge of +1 turns on that, and isn't settled. That leaves the list of stable charges and the level (+1/0) unsettled.", "Each charge's spin was chosen at a k-point that splits degenerate levels, and in PBEsol unless another came close there or a triplet was run as above, so a higher one may be the true one. Only the nearest neighbours are listed, so longer bonds may be left out.", "With two or more holes, this defect may have a lower structure than the search found, since the atoms around it can then bond or move in more ways than were tried. So the values that this is likeliest to change aren't given, and the others are for the structures that were found."]}, "run_times": {"this_property": ["Our DFT code, r²SCAN single point (18 atoms, 32 k-points): 44 s on 4 vCPUs (Intel Xeon).", "Our DFT code, HSE06 single point with band energies (18 atoms, 32 k-points, bands at 1 k-point): 2.8 min on 32 vCPUs (Intel Xeon).", "Our DFT code, r²SCAN single point with band energies (18 atoms, 64 k-points, bands at 4 k-points): 84 s on 4 vCPUs (Intel Xeon).", "Our DFT code, r²SCAN DFPT Γ-point phonons, permittivity and Born charges with their ground state (18 atoms, 75 k-points, 192-point k-mesh for the field's response in a reduced basis): 44 min on 16 vCPUs (Intel Xeon).", "pydefect, finite-size charge corrections, 13 runs: 2 to 4 s each on 4 vCPUs, summing to 39 s.", "Our DFT code, r²SCAN relaxation of a supercell's atoms, to compare its spins, 2 runs (72 atoms, 1 k-point): 4.5 min (3 steps) and 9.4 min (spin-polarised, 5 steps) on 4 vCPUs (Intel Xeon).", "Its runs, timed or not, include those on the perfect crystal, and any on an element, but not those behind its hull of competing phases."]}}